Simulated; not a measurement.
{"formula": "Nb4Ru5Ir", "space_group": "P-1", "property": "plasma frequency and Fermi velocity", "method": {"name": "r²SCAN", "program": "The DFT code and BoltzTraP2 26.3.1", "known_error": "In our tests on 28 metals, its plasma frequencies missed the measured ones by 13% in the median and were mostly too high, most of all in the magnets Fe and FeSn, at 1.7 and 2.6 times the measured."}, "notes": ["BoltzTraP2 interpolated the bands from 5271 irreducible k-points. The sums over the Fermi surface are at 300 K, without spin–orbit coupling. The plasma frequency is Drude's, unscreened. All electrons are taken to have one mean free path λ, which isn't calculated. Correlations that make electrons heavier are left out."], "structure": {"cell": {"a": 4.735, "b": 5.443, "c": 6.574, "alpha": 75.23, "beta": 72.07, "gamma": 78.26}, "sites": [["Nb", "2i", 0.1993, 0.8336, 0.6256], ["Nb", "2i", 0.3496, 0.6271, 0.1974], ["Ru", "1a", 0, 0, 0], ["Ru", "2i", 0.2456, 0.3304, 0.594], ["Ru", "2i", 0.393, 0.1067, 0.1986], ["Ir", "1c", 0, 0.5, 0]], "relaxed_in": "r²SCAN", "starting_structure": "a calculated one from the Alexandria database"}, "values": {"plasma_frequency_eV": 4.07, "rms_fermi_velocity_1e5_m_per_s": 4.13, "resistivity_times_mean_free_path_1e-16_ohm_m2": 13.3, "lowest_plasma_frequency_eV": 3.45, "highest_plasma_frequency_eV": 4.81, "resistivity_times_mean_free_path_along_best_axis_1e-16_ohm_m2": 9.61, "resistivity_times_mean_free_path_along_worst_axis_1e-16_ohm_m2": 18.6}, "ground_state": {"method": "r²SCAN", "program": "dft", "energy_above_hull_meV_per_atom": 55, "magnetic_order": "none"}, "notes_on_the_results": {"notes": ["The plasma frequency is 4.81 eV at 4° from b, 3.82 at 11° from the normal to the bc plane and 3.45 at 5° from the normal to the ab plane, with a root mean square of 4.07. On their own k-mesh, these sums have 0.57 states per eV and atom at the Fermi level.", "The resistivity times λ is 9.61 × 10⁻¹⁶ Ω m² at 7° from b, 14.8 at 11° from the normal to the bc plane and 18.6 at 7° from the normal to the ab plane, with a harmonic mean of 13.3."]}, "run_times": {"this_property": ["r²SCAN single point with band energies, 12 runs (10 atoms, 324 k-points): from 20 s (bands at 270 k-points) to 34 s (bands at 1,054 k-points) on 16 vCPUs (AMD EPYC), summing to 5.3 min.", "BoltzTraP2, band interpolation and Boltzmann transport, 3 runs (10 atoms): from 3 s (7 bands, 270 irreducible k-points) to 14 s (8 bands, 1,850 irreducible k-points) on 4 vCPUs (AMD EPYC), summing to 22 s.", "BoltzTraP2, band interpolation and Boltzmann transport (10 atoms, 8 bands, 5,271 irreducible k-points): 61 s on 32 vCPUs (Intel Xeon).", "Together these used 2.0 vCPU-hours."]}}